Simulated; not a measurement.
{"formula": "MnTa2O6", "space_group": "P4_2/mnm", "property": "lattice thermal conductivity", "of": {"temperature_K": 300}, "method": {"name": "the phonons' Boltzmann equation with three-phonon, four-phonon and isotope scattering but none by spins, and wave-like tunnelling between branches, on forces from r²SCAN+U", "program": "The DFT code, phono3py 4.13 and FourPhonon 1.3, with our own scripts for the force constants", "known_error": "In our test of r²SCAN near 300 K on 44 crystals that are bonded in three dimensions, it lay typically 13% above single crystals' measured values and 50% above polycrystals', and one in ten was off by a factor of 2. None of those was a metal or a magnet, or held hydrogen."}, "notes": ["The crystal is taken as perfectly ordered, and any mixing of its elements on one kind of site, as in a solid solution, would usually lower the conductivity, and greatly if their masses differ widely.", "The conductivity is a mean over directions, for the perfect lattice as it is at 0 K, whether or not that survives to this temperature.", "The force constants were fitted to the forces in 34 randomly displaced supercells, with Born charges found by perturbation theory with PBEsol+U, on the crystal as relaxed in that, with a U of 3.9 eV on Mn.", "The strongest bonds set the cubic forces' share, which says little of a loosely held atom.", "The carriers' medians are weighted by the heat that each mode carries, and that of the free path needn't be the product of the other two. These medians follow whichever modes still carry the heat, so more scattering can raise them.", "Branches are counted from the lowest at each wavevector.", "The phonons' mesh has 405 wavevectors, and a listed mode's share of the heat is that of all its equivalent wavevectors together. The modes nearest Γ also stand for the longer waves that the mesh misses, so their shares, and those of the lowest frequencies, depend on the mesh.", "Tunnelling between branches is in the conductivity, and is left out of the shares of the heat and of the medians.", "The heat capacity and the diffusivity too are the vibrations' alone.", "Wavevectors q are in the reciprocal axes of the conventional cell.", "The values leave out spin–orbit coupling.", "The remaining notes are on the crystal's structure and ground state.", "In our tests on oxides of divalent Mn or Ni, the gap in r²SCAN with a U was mostly too narrow, by up to 1.8 eV.", "r²SCAN+U can choose the wrong magnetic order, or give one to a crystal that really has none."], "structure": {"cell": {"a": 4.78, "c": 9.316}, "sites": [["Mn", "2a", 0, 0, 0], ["Ta", "4e", 0, 0, 0.3324], ["O", "4f", 0.315, 0.315, 0], ["O", "8j", 0.2929, 0.2929, 0.3182]], "relaxed_in": "r²SCAN+U (U = 1.7 eV on Mn)", "starting_structure": "a guess, made by putting other elements into another crystal's structure, and relaxing or resizing it with learned potentials"}, "values": {"conductivity_W_per_m_K": 6.5, "conductivity_by_axis_W_per_m_K": {"a": 6.9, "b": 6.9, "c": 5.7}, "isotopically_pure_conductivity_W_per_m_K": 6.5, "conductivity_in_100_nm_grains_W_per_m_K": 4.7, "conductivity_by_axis_within_one_100_nm_grain_W_per_m_K": {"a": 5.1, "b": 5.1, "c": 3.9}, "frequency_below_which_heat_is_carried_in_100_nm_grains_cm-1": {"50%": 86, "90%": 267}, "percent_of_heat_by_the_lowest_three_branches_in_100_nm_grains": 38, "lattice_thermal_diffusivity_mm2_per_s": 2.4, "isochoric_heat_capacity_MJ_per_m3_K": 2.69, "heat_carriers": {"median_free_path_nm": 21, "median_speed_km_per_s": 2.9, "median_lifetime_ps": 6.7, "percent_of_heat_capacity_that_carries_half_the_heat": 1.1}, "frequency_below_which_heat_is_carried_cm-1": {"50%": 66, "90%": 225}, "percent_of_heat_by_frequency_cm-1": {"0 to 50": 36, "50 to 100": 35, "100 to 150": 11, "150 to 200": 6, "200 to 250": 4, "250 to 300": 3, "over 300": 5}, "percent_of_heat_by_branch": {"1": 21, "2": 12, "3": 16, "4": 9, "5": 14, "6": 2, "7 to 54": 26}, "modes_that_carry_the_most_heat": [{"branch": 1, "at": "q = (1/9, 0, 0)", "equivalent_wavevectors": 4, "frequency_cm-1": 24, "speed_km_per_s": 3.0, "lifetime_ps": 130, "percent_of_heat": 7.3}, {"branch": 5, "at": "q = (1/9, 0, 1/5)", "equivalent_wavevectors": 8, "frequency_cm-1": 65, "speed_km_per_s": 5.8, "lifetime_ps": 11, "percent_of_heat": 3.8}, {"branch": 1, "at": "q = (1/9, 0, 1/5)", "equivalent_wavevectors": 8, "frequency_cm-1": 33, "speed_km_per_s": 3.0, "lifetime_ps": 42, "percent_of_heat": 3.7}, {"branch": 3, "at": "q = (1/9, 0, 0)", "equivalent_wavevectors": 4, "frequency_cm-1": 43, "speed_km_per_s": 5.4, "lifetime_ps": 17, "percent_of_heat": 3.1}, {"branch": 5, "at": "q = (0, 0, 1/5)", "equivalent_wavevectors": 2, "frequency_cm-1": 49, "speed_km_per_s": 6.8, "lifetime_ps": 23, "percent_of_heat": 2.9}, {"branch": 2, "at": "q = (0, 0, 1/5)", "equivalent_wavevectors": 2, "frequency_cm-1": 22, "speed_km_per_s": 2.7, "lifetime_ps": 120, "percent_of_heat": 2.5}, {"branch": 1, "at": "q = (0, 0, 1/5)", "equivalent_wavevectors": 2, "frequency_cm-1": 22, "speed_km_per_s": 2.7, "lifetime_ps": 120, "percent_of_heat": 2.5}, {"branch": 1, "at": "q = (1/9, 1/9, 0)", "equivalent_wavevectors": 4, "frequency_cm-1": 25, "speed_km_per_s": 2.1, "lifetime_ps": 96, "percent_of_heat": 2.2}], "heat_capacity_weighted_anharmonic_linewidth_percent_of_frequency": 3.0, "cubic_forces_at_classical_thermal_displacements_percent_of_harmonic": 14, "four_phonon_percent_of_heat_carrying_phonons_scattering": 13, "tunnelling_percent_of_conductivity": 10}, "ground_state": {"method": "r²SCAN+U", "program": "dft", "energy_above_hull_meV_per_atom": 10, "magnetic_order": "antiferromagnetic"}, "notes_on_the_results": {"notes": ["The forces are those of the antiferromagnetic state that was calculated, at 0 K. Its spins then have less symmetry than the crystal, so the fit averages the force constants over their domains, and misses the harmonic forces by 0.6%. Heat that the spins carry is left out, and so is their scattering of phonons. That scattering would lower the lattice's part, above all where the spins are disordered. In our test at 300 K, MnF₂, MnO and MnTe, and NiO and Fe₂O₃ with a U, came out at 0.7 to 1.4 times their measured conductivities, but Cr₂O₃ at 3.4 times.", "The conductivity would be 16% higher without four-phonon scattering, and unchanged in the relaxation-time approximation.", "Our own correction for the longest sound waves, which phono3py's mesh samples poorly, gives 13% of the conductivity.", "The grains' walls are taken to scatter every phonon. The conductivity in grains includes 0.62 W/(m K) of tunnelling, which was calculated again with the walls' scattering added to the modes' widths. The values by axis within one grain include tunnelling.", "Tunnelling isn't calculated again for the mean values without four-phonon scattering and with one isotope of each element, but is held at 0.62 W/(m K).", "By the fitted force constants, the lowest optical mode at Γ is 46 cm⁻¹, moving the atoms mostly perpendicular to c, with 99% of its kinetic energy on Ta; and the lowest mode of the waves that double the cell, at Z, is 38 cm⁻¹, moving the atoms mostly perpendicular to c, with 87% of its kinetic energy on Ta. Under 40 cm⁻¹ the fit can be off by tens of cm⁻¹, and can hide a weak instability. A mode can be low because its atoms are heavy, so these shares needn't show which atom is held most loosely.", "A separate calculation of its harmonic spectrum, by frozen waves, found no imaginary mode at its own wavevectors.", "The remaining notes are on the crystal's structure and ground state.", "The crystal's relaxation began in space group P2_1/c with 18 atoms in the primitive cell, and ended within 0.03 Å of the higher symmetry of space group P4_2/mnm.", "The crystal lies 10 meV per atom above another structure of this formula, a measured one (COD 8103683) in space group Pbcn."]}, "run_times": {"this_property": ["Drawing of randomly displaced supercells: 3 s on 4 vCPUs (AMD EPYC).", "r²SCAN+U single point, 38 runs (spin-polarised): from 24 s (108 atoms, 3 k-points) to 3.0 min (180 atoms, 4 k-points) on 16 vCPUs (Intel Xeon), summing to 42 min.", "PBEsol+U single point (36 atoms, 24 k-points, spin-polarised): 26 s on 4 vCPUs (Intel Xeon).", "PBEsol+U single point (36 atoms, 90 k-points, spin-polarised): 49 s on 16 vCPUs (Intel Xeon).", "PBEsol+U relaxation (36 atoms, 24 k-points, spin-polarised, 5 steps): 19 s on 16 vCPUs (Intel Xeon).", "PBEsol+U single point with band energies, 2 runs (36 atoms, 90 k-points, spin-polarised): 41 s (bands at 4 k-points) and 2.2 min (bands at 59 k-points) on 16 vCPUs (Intel Xeon).", "PBEsol+U DFPT permittivity and Born charges with their ground state (36 atoms, 32 k-points, further k-points of its own for the field's response, spin-polarised): 89 s on 16 vCPUs (Intel Xeon).", "phono3py and FourPhonon, phonon Boltzmann transport with three-phonon scattering and randomly sampled four-phonon processes, after a fit of force constants to given forces (18 atoms, 405 three-phonon q-points): 3.1 min on 16 vCPUs (Intel Xeon).", "Together these used 14 vCPU-hours."]}}